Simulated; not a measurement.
{"formula": "Cs2KRhOF5", "space_group": "I4mm", "property": "magnetic ground state among collinear orders", "method": {"name": "r²SCAN", "program": "dft", "known_error": "On insulators without a U in our tests, it told rightly whether a magnet has a net moment or is an antiferromagnet in 124 of 135, missed measured ordered moments by 0.4 μB on average, and gave an order to 9 of 22 that really have none. Its competing phases and elements may have used any of our builds. Put on one zero, their energies agreed within 0.13 meV per atom in nine of ten, but about one magnetic run in fifty ended in another state."}, "notes": ["The moments are spins alone, and a site's is that within a sphere whose radius is about 0.4 of its atom's shortest bond. That holds only a third to three quarters of a 4d or 5d ion's spin."], "caution": "Some of these results are doubtful; see the notes after them.", "values": {"magnetic_order": "ferromagnetic", "kind_of_order_is_decided_in_this_method": false, "net_moment_μB_per_formula_unit": 1.0, "magnetisation_T": 0.063, "site_moments_μB": {"Rh": 0.34, "O": 0.43}, "list_of_orders_from_another_structure_or_filling": [{"order": "spins opposed in 7/12 of the Rh–Rh pairs at 6.40 Å", "energy_meV_per_magnetic_atom": -87}, {"order": "spins opposed in 2/3 of the Rh–Rh pairs at 6.40 Å", "energy_meV_per_magnetic_atom": -85}, {"order": "spins opposed in half of the Rh–Rh pairs at 6.40 Å", "energy_meV_per_magnetic_atom": -80}, {"order": "parallel spins", "energy_meV_per_magnetic_atom": 0}]}, "structure": {"cell": {"a": 6.412, "c": 9.067}, "sites": [["Cs", "4b", 0, 0.5, 0], ["K", "2a", 0, 0, 0.2475], ["Rh", "2a", 0, 0, 0.7569], ["O", "2a", 0, 0, 0.9588], ["F", "2a", 0, 0, 0.5299], ["F", "8c", 0.218, 0.218, 0.7504]], "relaxed_in": "r²SCAN", "starting_structure": "a calculated one from the Open Quantum Materials Database"}, "ground_state": {"method": "r²SCAN", "program": "dft", "energy_above_hull_meV_per_atom": 51}, "notes_on_the_results": {"notes": ["By their coarse meshes of k-points, the list's energies can be several meV off.", "The magnetic order is undecided, since the lowest states are too close to rank with confidence. One of them has opposed spins and no net moment, and the values are for another.", "This is the lowest state found from eight collinear starts. The list's distances and energies, per Rh, are from rougher runs with fewer k-points, on the structure to which parallel spins first relaxed. With the two compared states relaxed and with the full k-points, the best other state lies 0.5 meV per Rh higher. The gap depends on the order: in r²SCAN and on the same k-points, another state, with opposed spins and no net moment, has a gap that is 0.13 eV wider. The list leaves out further states, from +1.4 up. In the list, the state at 0 is a metal.", "Parallel spins gain 99 meV per Rh on leaving the crystal's symmetry, under which the electrons share a degenerate level's orbitals equally. That comes from filling some of those orbitals rather than others, together with the distortion, and mostly from the filling if the atoms hardly move.", "A distortion to a lower symmetry shifts atoms by up to 0.04 Å, which is averaged out in the structure that is given.", "The list is from before parallel spins gained 99 meV per Rh, so its differences hold much of that gain, and aren't couplings of the spins.", "Without a U, the gap in r²SCAN of a compound with moments on an open d shell can be several times too narrow.", "The ground state leaves out spin–orbit coupling, which is strong on Rh, and can change or remove the moments, and with them the order and any gap.", "The bands are those of the cell of 40 atoms that gives the energy. It is made of copies or near copies of a smaller one, of 10 atoms, but a fresh run in that ended 1.2 meV per atom higher, with a gap of 0.29 eV on its own k-mesh. Such a difference can come from another state of the electrons, from a slight distortion that is lost, or from the k-mesh.", "A further start on the same structure and k-points, with the DFT code's light search for a lower state, ended at the same energy, as far as two builds can be compared. That search tries few states, and is no full test of this one's stability, so there may be a lower one, with other bands."]}}